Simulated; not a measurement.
{"formula": "ZrNiZn2", "space_group": "Cmcm", "property": "plasma frequency and Fermi velocity", "method": {"name": "r²SCAN", "program": "The DFT code and BoltzTraP2 26.3.1", "known_error": "In our tests on 28 metals, its plasma frequencies missed the measured ones by 13% in the median and were mostly too high, most of all in the magnets Fe and FeSn, at 1.7 and 2.6 times the measured."}, "notes": ["BoltzTraP2 interpolated the bands from 1980 irreducible k-points. The sums over the Fermi surface are at 300 K, without spin–orbit coupling. The plasma frequency is Drude's, unscreened. All electrons are taken to have one mean free path λ, which isn't calculated. Correlations that make electrons heavier are left out."], "values": {"plasma_frequency_eV": 3.98, "rms_fermi_velocity_1e5_m_per_s": 3.95, "resistivity_times_mean_free_path_1e-16_ohm_m2": 13.1, "lowest_plasma_frequency_eV": 3.8, "highest_plasma_frequency_eV": 4.26, "resistivity_times_mean_free_path_along_best_axis_1e-16_ohm_m2": 12.1, "resistivity_times_mean_free_path_along_worst_axis_1e-16_ohm_m2": 13.9}, "structure": {"cell": {"a": 4.006, "b": 8.93, "c": 6.722}, "sites": [["Zr", "4c", 0, 0.0715, 0.25], ["Ni", "4c", 0, 0.7831, 0.25], ["Zn", "8f", 0, 0.3624, 0.0548]], "relaxed_in": "r²SCAN", "starting_structure": "a calculated one from the Alexandria database"}, "ground_state": {"method": "r²SCAN", "program": "dft", "energy_above_hull_meV_per_atom": 23, "magnetic_order": "none"}, "notes_on_the_results": {"notes": ["The plasma frequency is 4.26 eV along a, 3.88 along b and 3.80 along c, with a root mean square of 3.98. On their own k-mesh, these sums have 0.58 states per eV and atom at the Fermi level.", "The resistivity times λ is 12.1 × 10⁻¹⁶ Ω m² along a, 13.5 along b and 13.9 along c, with a harmonic mean of 13.1."]}, "run_times": {"this_property": ["r²SCAN single point with band energies (8 atoms, 400 k-points, bands at 144 k-points): 16 s on 4 vCPUs (AMD EPYC).", "r²SCAN single point with band energies, 6 runs (8 atoms, 400 k-points): from 10 s (bands at 283 k-points) to 25 s (bands at 1,980 k-points) on 16 vCPUs (AMD EPYC), summing to 90 s.", "BoltzTraP2, band interpolation and Boltzmann transport, 4 runs (8 atoms, 5 bands): from 5 s (144 irreducible k-points) to 35 s (1,980 irreducible k-points) on 4 vCPUs (AMD EPYC), summing to 55 s.", "Together these used 29 vCPU-minutes."]}}